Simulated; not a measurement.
{"formula": "Ba2GeF8", "space_group": "C2/m", "property": "point defect", "of": {"defect": "F vacancy", "site": ["F", "4h", 0, 0.2421, 0.5]}, "method": {"name": "r²SCAN supercell at one k-point, searched from several starting structures in PBEsol, corrected for its size, and set against HSE06's band edges", "program": "VASP 6.6.1, with our DFT code for the band edges and the permittivity, and pydefect 0.10.1 for the correction", "known_error": "Seven anion vacancies' levels were 0.6 eV from measured ones on average; formation energies were 0.5 eV off for Schottky and Frenkel pairs, nearly all in halides, and a like calculation of neutral oxygen vacancies was 0.8 eV off."}, "notes": ["The remaining notes are on the crystal's structure and ground state.", "The gap of a halide in r²SCAN is typically 25 to 35% too narrow, by our tests."], "caution": "Some of these results are doubtful; see the notes after them.", "values": {"stable_charges": null, "transition_levels": null, "formation_energy_with_fermi_level_at_valence_band_top_eV": null, "formation_energy_with_fermi_level_in_mid_gap_eV": null}, "structure": {"cell": {"a": 6.27, "b": 15.02, "c": 4.662, "beta": 130.12}, "sites": [["Ba", "4g", 0, 0.339, 0], ["Ge", "2a", 0, 0, 0], ["F", "4h", 0, 0.2421, 0.5], ["F", "4i", 0.2245, 0, 0.8837], ["F", "8j", 0.2138, 0.0869, 0.3311]], "relaxed_in": "r²SCAN", "starting_structure": "a calculated one from the Alexandria database"}, "ground_state": {"method": "r²SCAN", "program": "our DFT code", "energy_above_hull_meV_per_atom": 19, "magnetic_order": "none"}, "notes_on_the_results": {"notes": ["Charges from +1 to −1 were calculated, in a supercell of 55 atoms whose images lie 10.2 Å apart. There, at one mean-value k-point, away from Γ, VASP relaxed seven defect structures with PBEsol, and then, with r²SCAN, the best at each charge that the defect held. A relaxation stops, often at its first step in the second functional, once it is predicted to gain under 4 meV more in the first or 8 meV in the second, and that gain is counted. One that runs out of steps may have up to 50 meV left. The size correction (after Kumagai and Oba) uses a static permittivity of 7.8 to 15.1 by axis. Of three sites it is on the one that is lowest at a charge of +1, by 0.31 and 0.48 eV in PBEsol. Its other charges were started only there, and on another site its levels may differ.", "The band edges are HSE06's, by our DFT code, 8.5 eV apart. Aligned by the mean electrostatic potential, HSE06's valence-band top lies 1.05 eV below r²SCAN's, and its conduction-band bottom 0.44 eV above r²SCAN's, whose gap is 7.01 eV with the supercell's settings. Unless it is said below, a deep level stays put while those edges move, so its depth changes by that edge's shift.", "The defect's levels aren't settled, since at a charge of −1 the whole cell rearranged. Started from the same rearrangement, the perfect supercell gains nothing that matters in PBEsol, so the rearrangement is the defect's own, and reaches too far for this cell.", "The study goes on without counting those runs of the defect, so none of the numbers below is settled. That leaves no calculated state at a charge of −1, though one there may be stable. It may lie far lower, so any formation energy below may be far too high, and any charge beyond those that were calculated is a guess. As the Fermi level rises through the gap, the defect's charge goes from +1 to 0. (+1/0) lies 7.04 eV above the valence-band top and 1.46 eV below the conduction-band bottom. A missing state could only deepen the donor level.", "At a charge of +1, its 4 nearest Ba (at first 2.71 to 2.75 Å away) move about 0.2 Å outwards, and its 6 nearest F (at first 2.94 to 3.14 Å away) move by 0.1 to 0.3 Å inwards. At a charge of 0, with one unpaired electron and 73% of the atoms' spin on four Ba, its 4 nearest Ba (at first 2.71 to 2.75 Å away) move about 0.05 Å outwards, and its 6 nearest F (at first 2.94 to 3.14 Å away) move about 0.05 Å inwards.", "Formation energy, not settled: 0.33 eV with the Fermi level in mid-gap (−3.92 eV at the valence-band top and 3.12 eV at the conduction-band bottom), under the conditions of growth that favour the defect most, with a chemical potential, counted from the element at 0 K, of −3.60 eV for F, in equilibrium with elemental Ge, solid BaF₂ from the Materials Project and solid BaGeF₆ from the Materials Project. Under the conditions that favour it least, it costs 2.51 eV more. Where the energy is below zero, the defect would form until it had moved the Fermi level. These energies put the crystal 19 meV per atom above its competing phases of other formulas, which is within the functional's error, so it is taken as level with them, which narrows the chemical potentials' range or fixes them.", "At a charge of 0 the defect can capture a hole from the valence-band top, which frees 7.04 eV. Its luminescence isn't settled, since its levels aren't, so these numbers are only for information. The atoms then move, by 4.5 amu^½ Å in mass-weighted distance, and give 1.08 eV to phonons, so the emission peaks at 5.96 eV. Of that relaxation, 0.64 eV is the correction for the cell's size, mostly for the ions' polarisation beyond it. The motion and its forces are only those within the cell. By the forces that set off that motion, the phonons' mean energy is 31 meV, and so the Huang–Rhys factor is 35. That makes the band 0.43 eV wide at half its height in the cold, and 0.59 eV at 300 K. The two states' parabolas cross 8.2 eV up, which is the classical barrier to capture without light. Any error in HSE06's gap passes into these energies.", "At a charge of −1 at least one starting structure didn't settle, or rearranged the whole cell, and is left out.", "These further numbers aren't settled. A state at a charge of −1 isn't counted, since the whole cell rearranged. If it is counted, then by r²SCAN's own states, at +1, 0 and −1, (+1/−1) lies 3.41 eV below the conduction-band bottom."]}, "run_times": {"this_property": ["Our DFT code, r²SCAN single point (11 atoms, 60 k-points): 16 s on 4 vCPUs (Intel Xeon).", "Our DFT code, HSE06 single point with band energies (11 atoms, 32 k-points, bands at 1 k-point): 37 s on 16 vCPUs (Intel Xeon).", "Our DFT code, r²SCAN single point with band energies (11 atoms, 135 k-points, bands at 4 k-points): 24 s on 4 vCPUs (Intel Xeon).", "Our DFT code, r²SCAN DFPT Γ-point phonons, permittivity and Born charges with their ground state (11 atoms, 60 k-points, further k-points of its own for the field's response): 14 s on 16 vCPUs (Intel Xeon).", "pydefect, finite-size charge corrections, 9 runs: 2 s each on 4 vCPUs, summing to 18 s.", "Its runs, timed or not, include those on the perfect crystal, and any on an element, but not those behind its hull of competing phases."]}}